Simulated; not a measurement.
{"formula": "GaV2O5", "space_group": "C2/c", "property": "magnetic ground state among collinear orders", "method": {"name": "r²SCAN+U (U = 1 eV on V)", "program": "dft", "known_error": "On oxides and halides with a U in our tests, it told rightly whether a magnet has a net moment or is an antiferromagnet in 158 of 184, missed measured ordered moments by 0.3 μB on average, and gave an order to 10 of 11 that really have none. Its competing phases and elements may have used one too. Put on one zero, their energies agreed within 0.13 meV per atom in nine of ten, but about one magnetic run in fifty ended in another state."}, "notes": ["The moments are spins alone, and a site's is that within a sphere whose radius is about 0.4 of its atom's shortest bond.", "A label such as V1 counts that element's sites, in the structure's order.", "In our tests on oxides, the gap in r²SCAN with a U missed measured ones by 0.5 eV on average, and was about as often too wide as too narrow."], "caution": "Some of these results are doubtful; see the notes after them.", "structure": {"cell": {"a": 7.597, "b": 7.853, "c": 7.428, "beta": 121.1}, "sites": [["Ga", "4e", 0, 0.3705, 0.25], ["V", "4a", 0, 0, 0], ["V", "4c", 0.25, 0.25, 0], ["O", "4e", 0, 0.8911, 0.25], ["O", "8f", 0.0363, 0.2452, 0.0691], ["O", "8f", 0.2189, 0.488, 0.8883]], "relaxed_in": "r²SCAN+U (U = 1 eV on V)", "starting_structure": "a calculated one from the Alexandria database"}, "values": {"magnetic_order": "antiferromagnetic", "kind_of_order_is_decided_in_this_method": true, "net_moment_μB_per_formula_unit": 0.0, "site_moments_μB": {"V1": [0.88, -0.88], "V2": [1.42, -1.42], "O3": [0.04, -0.04]}, "list_of_orders": [{"order": "the ground state's order (spins opposed in none of the V1–V2 pairs at 2.73 Å, all of the V2–V2 pairs at 3.70 Å, all of the V1–V1 pairs at 3.72 Å and all at 5.39 Å)", "energy_meV_per_magnetic_atom": -7.5}, {"order": "spins opposed in none of the V1–V2 pairs at 2.73 Å, half of the V2–V2 pairs at 3.70 Å, half of the V1–V1 pairs at 3.72 Å and half at 5.39 Å", "energy_meV_per_magnetic_atom": -4.0}, {"order": "parallel spins", "energy_meV_per_magnetic_atom": 0}, {"order": "spins opposed in all of the V1–V2 pairs at 2.73 Å, all of the V2–V2 pairs at 3.70 Å, all of the V1–V1 pairs at 3.72 Å and all at 5.39 Å", "energy_meV_per_magnetic_atom": 33}]}, "ground_state": {"method": "r²SCAN+U", "program": "dft", "energy_above_hull_meV_per_atom": 112}, "notes_on_the_results": {"notes": ["By their coarse meshes of k-points, the list's energies can be several meV off.", "Another structure of this formula, one from the Materials Project in space group P-1, lies 111 meV per atom below the crystal.", "Spins are parallel out to 2.73 Å, and opposed in all of the V2–V2 pairs at 3.69 Å and in all of the V1–V1 pairs at 3.71 Å. The spins form alternating (001) layers, 3.2 Å apart.", "This is the lowest state found from 15 collinear starts. The list's distances and energies, per V, are from rougher runs with fewer k-points, on the structure relaxed from parallel spins. With the two compared states relaxed and with the full k-points, this state lies 7.8 meV per V below parallel spins. The list leaves out further states, from +9.2 up.", "The electrons with a U may settle in several states, and this is the lowest that a search found in this cell."]}}